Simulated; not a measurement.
{"formula": "Mg2Rh5InSi2", "space_group": "P4/mbm", "property": "optical response and colour of a metal", "method": {"name": "r²SCAN", "program": "dft", "known_error": "In our tests on 21 metals, its reflectance near 633 nm missed the measured one by 4 percentage points in the median, but by 19 to 28 in copper, TiN and AuAl₂, and in an earlier test by 38 in VN."}, "notes": ["The spectrum is that of independent particles, without local fields or spin–orbit coupling. The free electrons' damping isn't calculated, but taken as 0.1 eV. The transitions between bands are smeared by 0.1 eV, and their lifetimes, which would smooth peaks and dips, are left out.", "A reflectance is a flat surface's at normal incidence, and the colour is that of its mirror reflection in daylight. They and ε are means over polarisations. The film is free-standing and has that mean ε, and the sunlight is AM1.5G. The sphere is far smaller than the wavelength, and a value for a range is a mean over photon energy.", "The lowest plasmon is taken as the first energy at which ε₁ rises through zero with an ε₂ under 2, or under 5 if that zero is sharp. The strongest peak of energy loss can lie far higher. Over 8 eV ε₁ often grazes zero, so the plasmon can be many eV wide, and another zero could have counted. Its energy hasn't been tested against measurement."], "structure": {"cell": {"a": 9.591, "c": 3.321}, "sites": [["Mg", "4g", 0.172, 0.672, 0], ["Rh", "2c", 0, 0.5, 0.5], ["Rh", "8j", 0.0735, 0.2122, 0.5], ["In", "2a", 0, 0, 0], ["Si", "4g", 0.3727, 0.8727, 0]], "relaxed_in": "r²SCAN", "starting_structure": "a calculated one from the Alexandria database"}, "values": {"unscreened_plasma_energy_of_free_electrons_eV": 3.92, "least_unscreened_plasma_energy_over_polarisations_eV": 2.27, "polarisation_of_plasmon_and_onset": "along c", "lowest_plasmon_eV": 18.51, "interband_onset_eV": null, "reflectance_percent": {"450 nm": 50, "550 nm": 55, "633 nm": 57, "650 nm": 57}, "permittivity_at_633_nm": {"ε1": -3.8, "ε2": 17}, "interband_ε2": {"0.5 eV": 49, "0.75 eV": 43, "1 eV": 33, "1.25 eV": 25, "1.5 eV": 20, "2 eV": 16, "3 eV": 9.0, "5 eV": 6.8}, "plasmonic_quality_−ε1/ε2_at_633_nm": 0.22, "colour_CIELAB": {"L*": 79, "a*": 0, "b*": 5, "C*": 5}, "sunlight_absorbed_by_an_opaque_piece_percent": 42, "daylight_through_a_10_nm_film_percent": 31, "width_of_hyperbolic_range_eV": 0.0, "absorption_of_a_small_sphere_in_water_um2_per_um3": {"400 to 700 nm": 21, "700 to 1350 nm": 5.5}, "mean_interband_ε2_from_800_to_2500_nm": 33}, "ground_state": {"method": "r²SCAN", "program": "dft", "energy_above_hull_meV_per_atom": 6, "magnetic_order": "none"}, "notes_on_the_results": {"notes": ["The free electrons' plasma energy is 3.92 eV (2.3 across c and 6.0 along c). The plasmon is given for light polarised along c, where the crystal conducts best. That polarisation's ε₁ first rises through zero at 3.64 eV, but with an ε₂ of 7.2 that is too damped to count as a plasmon. The lowest zero that is sharp, or has little loss, is the plasmon at 18.51 eV.", "For light polarised along c, the ε₂ of the transitions between bands is already over 1 at 0.3 eV, the lowest energy that is looked at, so no onset is given. A clear window, in which it stays under 1 just above the plasmon, is looked for only where the plasmon lies under 5 eV.", "At 633 nm, by axis, ε is 1.6 + 17i across c and −14 + 15i along c. Depending on the polarisation, it reflects 50% across c and 72% along c, a contrast of 22 points.", "The absorption of a small sphere of it in water has no strong, clear peak between 0.5 and 5 eV, but rises to 45 μm² per μm³ by 5 eV. The sphere's plasmon needs ε₁ near −3.5 and a small ε₂.", "From 1.24 eV to 2.65 eV, ε₁ is negative for one polarisation and positive for another, and that is the widest of several such stretches. But to count as hyperbolic it has to be larger in size than ε₂ in both, and no such range is 0.05 eV wide. Within that stretch it comes nearest at 1.60 eV, where ε is 4.5 + 18i across c and −19 + 20i along c."]}, "run_times": {"this_property": ["r²SCAN single point with independent-particle optics (20 atoms, 224 k-points, 112-point k-mesh for the optics, 273 bands, k·p interpolation between the k-points): 4.8 min on 4 vCPUs (AMD EPYC)."]}}